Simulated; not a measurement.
{"formula": "Ra2BiI", "space_group": "R-3m", "property": "refractive index and optical absorption", "method": {"name": "r²SCAN+rVV10 by independent particles, moved to HSE06's gap, without excitons, local fields, phonons or spin–orbit coupling", "program": "dft", "known_error": "In our tests on 54 crystals with direct gaps over 1.2 eV, it missed the refractive index measured below the gap by 3% on average, while Abbe numbers were about a quarter too high, and absorption near the edge was often only half the measured."}, "notes": ["If p, d or f levels of Bi and I form a band edge, spin–orbit coupling mixes them, which can brighten a weak or forbidden transition, though not one that parity forbids, and can shrink the spread between polarisations.", "The onsets share the error of HSE06's gap. In our tests on 56 compounds of Tl, Pb or Bi, HSE06 without spin–orbit coupling missed the measured gap by 0.5 eV on average, and was usually too wide.", "Coordinates of k are in the reciprocal axes of the conventional cell.", "The remaining notes are on the crystal's structure and ground state.", "Nearly all the compounds of Ra from which the hull is built are copies of like elements' compounds, so a missing competing phase is likelier than usual.", "The ground state's two gaps alone don't show whether spin–orbit coupling has inverted the bands.", "Without spin–orbit coupling, the gap in r²SCAN+rVV10 of a compound of Pb, Bi or Po can be far wider than the real one, as it is in PbTe and Bi₂Te₃.", "With spin–orbit coupling a gap in r²SCAN+rVV10 is usually too narrow, unless the bands are inverted, so it needn't be nearer the real one than the gap without."], "caution": "Some of these results are doubtful; see the notes after them.", "values": {"refractive_index_at_long_wavelengths": 2.59, "electronic_permittivity": 6.73, "refractive_index_at_589_nm": 2.96, "refractive_index_at_589_nm_by_polarisation": {"across c": 2.95, "along c": 2.99}, "birefringence_at_long_wavelengths": 0.064, "birefringence_at_589_nm": 0.039, "abbe_number": null, "onset_of_direct_absorption_at_1_per_μm_eV": 1.46, "onset_above_band_gap_eV": 0.02, "onset_of_direct_absorption_at_10_per_μm_eV": 1.87, "direct_absorption_at_589_nm_per_μm": 14, "efficiency_of_an_ideal_solar_cell_0.5_μm_thick_by_direct_absorption_percent": 32.0}, "structure": {"cell": {"a": 5.262, "c": 25.153}, "sites": [["Ra", "6c", 0, 0, 0.2591], ["Bi", "3a", 0, 0, 0], ["I", "3b", 0, 0, 0.5]], "relaxed_in": "r²SCAN+rVV10", "starting_structure": "a guess, made by putting other elements into another crystal's structure, with its cell estimated from like compounds, by learned potentials and a fit to DFT's volumes"}, "ground_state": {"method": "r²SCAN+rVV10", "program": "dft", "energy_above_hull_meV_per_atom": 0, "magnetic_order": "none"}, "notes_on_the_results": {"notes": ["Every transition is moved up by 0.22 eV, which makes the least direct gap 1.44 eV, as in HSE06. That is also its band gap.", "The transition across r²SCAN+rVV10's least direct gap, at the zone-boundary point k = (0, 0.5, 1), is weak: its Kane energy 2|p|²/m is 0.54 eV, as a mean over polarisations (0.81 across c and 0.00 along c). The first transition at that point whose mean Kane energy is 1 eV or more lies 2.28 eV higher.", "Some polarisation reaches 1 per μm at 1.45 eV, and at 1.57 eV all of them do, a spread of 0.13 eV. By axis, it is first reached at 1.45 eV across c and 1.57 eV along c.", "Up to 8 eV, the mean ε₂, smoothed by 0.1 eV, has peaks of 4.2 at 2.2 eV, 7.6 at 3.3 eV, 6.9 at 4.6 eV and 5.5 at 5.8 eV.", "Light of 589 nm lies above the direct gap, so the index there is the real part of a complex one, which we haven't tested and which can change fast with the wavelength. The mean index doesn't rise from 656 nm to 486, where it is 2.98 and 2.71, so it has no Abbe number.", "Sunlight (AM1.5G) offers 31.3 mA/cm² above the band gap of 1.44 eV, of which a film 500 nm thick on a mirror, with no reflection at its front, absorbs 30.5. With only the radiative loss of a perfect absorber with that gap, a film's efficiency would be 32.0%.", "Spin–orbit coupling, which is left out, narrows the least direct gap by 0.53 eV, and may move the onsets by as much. A solar cell's efficiency could be far from this one."]}, "run_times": {"this_property": ["HSE06 single point with band energies (4 atoms, 108 k-points, bands at 2 k-points): 15 s on 16 vCPUs (AMD EPYC).", "r²SCAN+rVV10 single point with independent-particle optics, 2 runs (4 atoms, 108 k-points): 31 s (1 k-point for the optics, 19 empty bands) and 5.7 min (44 empty bands, k·p interpolation between the k-points) on 4 vCPUs (Intel Xeon).", "Together these used 29 vCPU-minutes."]}}